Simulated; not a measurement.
{"formula": "Ba2Sb", "space_group": "I4/mmm", "property": "Raman spectrum", "method": {"name": "harmonic modes at Γ, from force constants by displacements in r²SCAN+rVV10", "program": "The DFT code, with our own scripts for the modes and their symmetries", "known_error": "In our tests on 8 metals, half of 23 measured Raman lines were met within 2.1%, but three were 13 to 15% off."}, "notes": ["Only a few kinds of bond are examined in naming a mode's motion, so it may also stretch others.", "The lines' areas aren't calculated.", "The k-points can move a metal's low modes far: in our tests a denser mesh raised one by half in one metal, and made a large imaginary one real in another.", "The values leave out spin–orbit coupling."], "caution": "Some of these results are doubtful; see the notes after them.", "structure": {"cell": {"a": 5.195, "c": 18.937}, "sites": [["Ba", "4c", 0, 0.5, 0], ["Ba", "4e", 0, 0, 0.1803], ["Sb", "4e", 0, 0, 0.3661]], "relaxed_in": "r²SCAN+rVV10", "starting_structure": "a calculated one from the Materials Project"}, "values": {"lines_allowed_by_symmetry": 4, "strongest_line_cm-1": null, "strongest_line_percent_of_area": null, "strongest_line_efficiency_1e-9_per_cm_per_sr": null, "total_efficiency_1e-9_per_cm_per_sr": null, "lines": [{"frequency_cm-1": 50, "symmetry": "Eg", "kinetic_energy_and_motion": "Ba 62%, Sb 38%"}, {"frequency_cm-1": 79, "symmetry": "Eg", "kinetic_energy_and_motion": "Sb 62%, Ba 38%; stretches Ba–Sb"}, {"frequency_cm-1": 82, "symmetry": "A1g", "kinetic_energy_and_motion": "Ba 93%"}, {"frequency_cm-1": 109, "symmetry": "A1g", "kinetic_energy_and_motion": "Sb 93%; stretches Ba–Sb"}], "optical_modes_by_where_symmetry_allows_them": {"Raman": "2A1g + 2Eg", "infrared": "2A2u + 3Eu", "neither Raman nor infrared": "B2u"}}, "ground_state": {"method": "r²SCAN+rVV10", "program": "dft", "energy_above_hull_meV_per_atom": 22, "magnetic_order": "none", "kind_of_order_is_decided_in_this_method": false}, "notes_on_the_results": {"notes": ["In r²SCAN+rVV10 the crystal has no gap, so any laser would be in resonance.", "A separate calculation of its harmonic spectrum, by frozen waves, found no imaginary mode at its own wavevectors.", "The remaining notes are on the crystal's structure and ground state.", "The magnetic order is undecided, since the lowest states are too close to rank with confidence."]}, "run_times": {"this_property": ["r²SCAN+rVV10 finite-difference Γ-point phonons with their ground state (6 atoms, 392 k-points): 1.9 min on 16 vCPUs (AMD EPYC)."]}}